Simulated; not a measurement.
{"formula": "Mg3Fe3O8", "space_group": "R-3m", "property": "electric field gradients and quadrupole couplings", "method": {"name": "r²SCAN+U (U = 2.5 eV on Fe)", "program": "dft", "known_error": "In our tests on 74 crystals, none a known magnet or with a U, 83 quadrupole couplings lay typically 10% from the measured ones, but small ones can be far off, and in four salts with nearly degenerate d orbitals Fe's Mössbauer splittings were mostly 1.6 to 3 times too large."}, "notes": ["The gradients are for atoms at rest. Vzz is the tensor's principal value of largest size. A coupling is the size of eQVzz/h, for the isotope's tabulated quadrupole moment Q (Stone, IAEA, INDC(NDS)-0833, 2021). A site's number counts its element's sites in the structure's order.", "The gradients are those of the magnetic state, whose order, uneven filling of the orbitals or slight distortion can give a site a gradient or an asymmetry that the structure's symmetry forbids. Where it makes a site's atoms differ, the largest is given. An NQR line leaves out the hyperfine field of that order, which would split it.", "The remaining notes are on the crystal's structure and ground state.", "r²SCAN+U can choose the wrong magnetic order, or give one to a crystal that really has none."], "caution": "The crystal's structure or ground state is in some doubt; see the notes after the results.", "structure": {"cell": {"a": 5.906, "c": 14.484}, "sites": [["Mg", "9d", 0.5, 0, 0.5], ["Fe", "3a", 0, 0, 0], ["Fe", "6c", 0, 0, 0.3689], ["O", "6c", 0, 0, 0.2421], ["O", "18h", 0.1555, 0.8445, 0.0801]], "relaxed_in": "r²SCAN+U (U = 2.5 eV on Fe)", "starting_structure": "a calculated one from the Alexandria database"}, "values": {"sites": {"Mg": {"Vzz_1e21_V_per_m2": -0.99, "asymmetry": 0.49, "Vzz_axis": "towards a neighbouring O", "isotope": "25Mg", "quadrupole_coupling_size_MHz": 4.78, "highest_NQR_line_MHz": 1.37}, "Fe1": {"Vzz_1e21_V_per_m2": -0.1, "asymmetry": 0.0}, "Fe2": {"Vzz_1e21_V_per_m2": -3.54, "asymmetry": 0.0}, "O1": {"Vzz_1e21_V_per_m2": 3.46, "asymmetry": 0.0, "isotope": "17O", "quadrupole_coupling_size_MHz": 2.14, "highest_NQR_line_MHz": 0.643}, "O2": {"Vzz_1e21_V_per_m2": 7.29, "asymmetry": 0.64, "isotope": "17O", "quadrupole_coupling_size_MHz": 4.51, "highest_NQR_line_MHz": 1.27}}}, "ground_state": {"method": "r²SCAN+U", "program": "dft", "energy_above_hull_meV_per_atom": 52, "magnetic_order": "ferrimagnetic", "kind_of_order_is_decided_in_this_method": false}, "notes_on_the_results": {"notes": ["At Fe1, Fe2, O1 and O2, a coarser mesh of k-points may change the gradient by up to a quarter, or by 0.04 × 10²¹ V/m² where it is small.", "The remaining notes are on the crystal's structure and ground state.", "The magnetic order is undecided, since the lowest states are too close to rank with confidence.", "The electrons with a U may settle in several states, and this is the lowest that a search found in this cell.", "The crystal comes out as a metal with its U, which suits insulators: a U favours moments, and an order of charges or orbitals that would open a gap can be missed."]}, "run_times": {"this_property": ["r²SCAN+U single point with electric field gradients, 2 runs (14 atoms, spin-polarised): 24 s (9×9×9 k-mesh) and 37 s (11×11×11 k-mesh) on 16 vCPUs (AMD EPYC)."]}}